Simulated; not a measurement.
{"formula": "UB4", "space_group": "P4/mbm", "property": "formation and cohesive energy", "units": {"formation energy": "eV per atom", "cohesive energy": "eV per atom"}, "notes": ["The measured volume is a single paper's, mostly at room temperature, and other papers' can differ from it by 1 or 2%.", "These energies are for 0 K, without zero-point motion, and without spin–orbit coupling unless their method names it.", "The starting structure is a measured one from the Crystallography Open Database, with 20 atoms in the primitive cell.", "Each ground state has the lowest of a few collinear magnetic orders, which needn't be the real crystal's.", "A method without structure_from relaxed the crystal itself. Its time sums all of its runs on this crystal, with any search of magnetic orders. A method with structure_from starts from that ground state, whose runs its time leaves out, and so does one with relaxed_again_from, which then relaxes the crystal by its own method. Runs on elements and free atoms, which many crystals share, are mostly left out too. Machines differ, so like runs' times can differ severalfold. K-points are counted before symmetry."], "calculated": {"learned potentials": [{"method": "MACE-MPA-0 (a learned potential that was trained on PBE), at its own relaxed structure and not DFT's", "program": "UPET 0.3.1; MACE 0.3.16; ASE 3.30", "values": {"formation energy": -0.522}, "vCPU_hours": 0.21, "longest_run": "The learned potentials MACE-MPA-0, PET-OMat and PET-OMATPES, relaxation in each (20 atoms): 30 s on 4 vCPUs (Intel Xeon)", "time_is_shared_with": ["PET-OMATPES", "PET-OMat"]}, {"method": "PET-OMat (a learned potential that was trained on PBE), at its own relaxed structure and not DFT's", "program": "UPET 0.3.1; MACE 0.3.16; ASE 3.30", "values": {"formation energy": -0.5}, "vCPU_hours": 0.21, "longest_run": "The learned potentials MACE-MPA-0, PET-OMat and PET-OMATPES, relaxation in each (20 atoms): 30 s on 4 vCPUs (Intel Xeon)", "time_is_shared_with": ["PET-OMATPES", "MACE-MPA-0"]}, {"method": "PET-OMATPES (a learned potential that was trained on r²SCAN), at its own relaxed structure and not DFT's", "program": "UPET 0.3.1; MACE 0.3.16; ASE 3.30", "values": {"formation energy": -0.552}, "vCPU_hours": 0.21, "longest_run": "The learned potentials MACE-MPA-0, PET-OMat and PET-OMATPES, relaxation in each (20 atoms): 30 s on 4 vCPUs (Intel Xeon)", "time_is_shared_with": ["PET-OMat", "MACE-MPA-0"]}], "the local density approximation": [{"method": "LDA", "program": "our DFT code", "notes": ["Its PAW files were made for PBE, and in tests two programs' LDA formation energies typically differed by 0.01 eV per atom, and by 0.02 in oxides."], "values": {"formation energy": -0.473}, "volume_above_measured_percent": -6.2, "magnetic_order": "none", "vCPU_hours": 0.64, "longest_run": "Our DFT code, LDA single point (20 atoms, 225 k-points, spin-polarised, light settings): 2.1 min on 4 vCPUs (Intel Xeon)"}], "GGAs": [{"method": "AM05", "program": "VASP 6.6.1", "values": {"formation energy": -0.503}, "volume_above_measured_percent": -5.0, "magnetic_order": "none"}, {"method": "BLYP", "program": "our DFT code", "values": {"formation energy": -0.483}, "volume_above_measured_percent": 2.2, "magnetic_order": "antiferromagnetic", "vCPU_hours": 4.8, "longest_run": "Our DFT code, BLYP relaxation (40 atoms, 90 k-points, spin-polarised, 6 steps): 3.0 min on 16 vCPUs (AMD EPYC)"}, {"method": "PBE", "program": "VASP 6.6.1", "values": {"formation energy": -0.516}, "volume_above_measured_percent": -2.5, "magnetic_order": "none"}, {"method": "PBE", "program": "our DFT code", "values": {"formation energy": -0.512}, "volume_above_measured_percent": -1.8, "magnetic_order": "antiferromagnetic", "vCPU_hours": 5.4, "longest_run": "Our DFT code, PBE relaxation (40 atoms, 108 k-points, spin-polarised, 6 steps): 3.4 min on 16 vCPUs (AMD EPYC)"}, {"method": "PBEsol", "program": "our DFT code", "values": {"formation energy": -0.492}, "volume_above_measured_percent": -4.4, "magnetic_order": "none", "vCPU_hours": 1.2, "longest_run": "Our DFT code, PBEsol single point (20 atoms, 160 k-points, spin-polarised, light settings): 2.0 min on 4 vCPUs (Intel Xeon)"}, {"method": "PBEsol", "program": "VASP 6.6.1", "values": {"formation energy": -0.498}, "volume_above_measured_percent": -4.6, "magnetic_order": "none"}, {"method": "revPBE", "program": "our DFT code", "values": {"formation energy": -0.516}, "volume_above_measured_percent": -0.4, "magnetic_order": "antiferromagnetic", "vCPU_hours": 5.6, "longest_run": "Our DFT code, revPBE relaxation (40 atoms, 108 k-points, spin-polarised, 6 steps): 4.7 min on 16 vCPUs (Intel Xeon)"}, {"method": "RPBE", "program": "our DFT code", "values": {"formation energy": -0.519}, "volume_above_measured_percent": 0.0, "magnetic_order": "antiferromagnetic", "vCPU_hours": 5.2, "longest_run": "Our DFT code, RPBE relaxation (40 atoms, 108 k-points, spin-polarised, 6 steps): 3.4 min on 16 vCPUs (Intel Xeon)"}], "GGAs with dispersion forces": [{"method": "BEEF-vdW", "program": "VASP 6.6.1", "values": {"formation energy": -0.552}, "volume_above_measured_percent": -0.5, "magnetic_order": "antiferromagnetic"}, {"method": "optB86b-vdW", "program": "VASP 6.6.1", "values": {"formation energy": -0.506}, "volume_above_measured_percent": -2.6, "magnetic_order": "none"}, {"method": "optB88-vdW", "program": "VASP 6.6.1", "values": {"formation energy": -0.5}, "volume_above_measured_percent": -1.6, "magnetic_order": "none"}, {"method": "PBE+D3", "program": "our DFT code", "values": {"formation energy": -0.517}, "volume_above_measured_percent": -4.7, "magnetic_order": "antiferromagnetic, undecided", "vCPU_hours": 3.1, "longest_run": "Our DFT code, PBE+D3 single point (20 atoms, 160 k-points, spin-polarised, light settings): 2.4 min on 4 vCPUs (Intel Xeon)"}, {"method": "rev-vdW-DF2", "program": "VASP 6.6.1", "values": {"formation energy": -0.508}, "volume_above_measured_percent": -2.9, "magnetic_order": "none"}, {"method": "revPBE+D3", "program": "our DFT code", "values": {"formation energy": -0.529}, "volume_above_measured_percent": -5.7, "magnetic_order": "none", "vCPU_hours": 1.3, "longest_run": "Our DFT code, revPBE+D3 single point (20 atoms, 225 k-points, spin-polarised, light settings): 5.3 min on 4 vCPUs (Intel Xeon)"}, {"method": "rVV10", "program": "VASP 6.6.1", "values": {"formation energy": -0.521}, "volume_above_measured_percent": -0.3, "magnetic_order": "antiferromagnetic"}, {"method": "vdW-DF-cx", "program": "VASP 6.6.1", "values": {"formation energy": -0.502}, "volume_above_measured_percent": -3.1, "magnetic_order": "none"}, {"method": "vdW-DF2", "program": "VASP 6.6.1", "values": {"formation energy": -0.506}, "volume_above_measured_percent": 4.4, "magnetic_order": "antiferromagnetic"}, {"method": "vdW-DF3-opt2", "program": "VASP 6.6.1", "values": {"formation energy": -0.508}, "volume_above_measured_percent": -3.2, "magnetic_order": "none"}, {"method": "BEEF-vdW, with its ensemble's spread", "program": "VASP 6.6.1", "relaxed_again_from": "r²SCAN", "magnetic_order_of_its_ground_state": "antiferromagnetic", "uncertainty_of_the_calculation": {"formation energy": 0.07}, "values": {"formation energy": -0.551}}], "meta-GGAs": [{"method": "LAK", "program": "VASP 6.6.1", "values": {"formation energy": -0.6}, "volume_above_measured_percent": 3.2, "magnetic_order": "antiferromagnetic", "notes_on_the_results": {"notes": ["Its formation energy is from distorted γ-U (space group Fmmm, antiferromagnetic in LAK, unlike the real metal; LAK puts this form 40 meV per atom lower than α-U) and α-rhombohedral B (space group R-3m)."]}}, {"method": "MS2", "program": "VASP 6.6.1", "notes": ["In our tests on magnetic metals, MS2's runs in VASP on one structure settled in states up to 0.17 eV per atom apart."], "values": {"formation energy": -0.406}, "volume_above_measured_percent": -3.8, "magnetic_order": "antiferromagnetic"}, {"method": "revTPSS", "program": "VASP 6.6.1", "notes": ["In our tests this functional took one or more elements, which it isn't run on, to energies that seem too low by over 0.1 eV per atom. A compound could do the same."], "values": {"formation energy": -0.534}, "volume_above_measured_percent": -4.4, "magnetic_order": "none"}, {"method": "r²SCAN", "program": "our DFT code", "values": {"formation energy": -0.564, "cohesive energy": 6.61}, "volume_above_measured_percent": 1.3, "magnetic_order": "antiferromagnetic", "vCPU_hours": 16, "longest_run": "Our DFT code, r²SCAN relaxation (20 atoms, 180 k-points, spin-polarised, 7 steps): 8.1 min on 16 vCPUs (AMD EPYC)"}, {"method": "r²SCAN", "program": "VASP 6.6.1", "values": {"formation energy": -0.572, "cohesive energy": 6.61}, "volume_above_measured_percent": 1.0, "magnetic_order": "antiferromagnetic"}, {"method": "r²SCAN+D3", "program": "our DFT code", "values": {"formation energy": -0.556}, "volume_above_measured_percent": -0.1, "magnetic_order": "antiferromagnetic", "vCPU_hours": 12, "longest_run": "Our DFT code, r²SCAN+D3 single point with band energies (20 atoms, 450 k-points, bands at 644 k-points, spin-polarised): 8.2 min on 16 vCPUs (Intel Xeon)"}, {"method": "r²SCAN+D4", "program": "our DFT code", "values": {"formation energy": -0.569}, "volume_above_measured_percent": 0.2, "magnetic_order": "antiferromagnetic", "vCPU_hours": 11, "longest_run": "Our DFT code, r²SCAN+D4 single point with band energies (20 atoms, 450 k-points, bands at 587 k-points, spin-polarised): 6.9 min on 16 vCPUs (AMD EPYC)"}, {"method": "r²SCAN+rVV10", "program": "our DFT code", "values": {"formation energy": -0.554, "cohesive energy": 6.8}, "volume_above_measured_percent": 0.6, "magnetic_order": "antiferromagnetic", "vCPU_hours": 17, "longest_run": "Our DFT code, r²SCAN+rVV10 relaxation (20 atoms, 450 k-points, spin-polarised, 8 steps): 8.3 min on 16 vCPUs (AMD EPYC)"}, {"method": "r²SCAN-L", "program": "VASP 6.6.1", "notes": ["In our tests this functional took one or more elements, which it isn't run on, to energies that seem too low by over 0.1 eV per atom. A compound could do the same."], "values": {"formation energy": -0.516}, "volume_above_measured_percent": -1.8, "magnetic_order": "none"}, {"method": "SCAN", "program": "VASP 6.6.1", "notes": ["In our first four compounds of uranium, SCAN in VASP lay unusually far from r²SCAN, by 0.6 to 0.9 eV per U and 3 to 5% in volume. We haven't checked whether that comes from the functional or from its PAW file, which was made for PBE."], "values": {"formation energy": -0.418}, "volume_above_measured_percent": -2.9, "magnetic_order": "antiferromagnetic"}, {"method": "r²SCAN+rVV10, corrected for spin–orbit coupling", "program": "our DFT code", "structure_from": "r²SCAN+rVV10", "spin_orbit_shift_from": {"formation energy": "r²SCAN+rVV10+SOC in our DFT code"}, "values": {"formation energy": -0.56}, "vCPU_hours": 3.0, "longest_run": "Our DFT code, r²SCAN+rVV10+SOC single point with density of states (20 atoms, 108 k-points, 864-point k-mesh for the density of states): 6.8 min on 16 vCPUs (AMD EPYC)"}, {"method": "r²SCAN, corrected for spin–orbit coupling", "program": "our DFT code", "structure_from": "r²SCAN", "spin_orbit_shift_from": {"formation energy": "r²SCAN+SOC in our DFT code"}, "values": {"formation energy": -0.569}, "vCPU_hours": 6.9, "longest_run": "Our DFT code, r²SCAN+SOC single point with density of states (20 atoms, 108 k-points, 864-point k-mesh for the density of states): 15 min on 16 vCPUs (AMD EPYC)"}], "hybrid functionals": [{"method": "B3LYP", "program": "our DFT code", "notes": ["Elemental U has several states of the f electrons in B3LYP, and we haven't checked that the lowest is found. So a formation energy is less sure than usual."], "values": {"formation energy": -0.637}, "volume_above_measured_percent": 4.3, "magnetic_order": "antiferromagnetic", "vCPU_hours": 121, "longest_run": "Our DFT code, B3LYP relaxation (20 atoms, 64 k-points, spin-polarised, 7 steps): 45 min on 16 vCPUs (AMD EPYC)"}, {"method": "HSE06", "program": "our DFT code", "notes": ["Elemental U has several states of the f electrons in HSE06, and we haven't checked that the lowest is found. So a formation energy is less sure than usual."], "values": {"formation energy": -0.661}, "volume_above_measured_percent": 1.2, "magnetic_order": "ferromagnetic", "vCPU_hours": 25, "longest_run": "Our DFT code, HSE06 relaxation (20 atoms, 54 k-points, spin-polarised, 6 steps): 20 min on 16 vCPUs (AMD EPYC)"}, {"method": "HSE06+D3", "program": "our DFT code", "notes": ["Elemental U has several states of the f electrons in HSE06+D3, and we haven't checked that the lowest is found. So a formation energy is less sure than usual."], "values": {"formation energy": -0.621}, "volume_above_measured_percent": -3.2, "magnetic_order": "antiferromagnetic, undecided", "vCPU_hours": 33, "longest_run": "Our DFT code, HSE06+D3 relaxation (20 atoms, 54 k-points, spin-polarised, 7 steps): 43 min on 16 vCPUs (AMD EPYC)"}, {"method": "HSEsol", "program": "our DFT code", "notes": ["Elemental U has several states of the f electrons in HSEsol, and we haven't checked that the lowest is found. So a formation energy is less sure than usual."], "values": {"formation energy": -0.623}, "volume_above_measured_percent": -1.2, "magnetic_order": "ferrimagnetic, undecided", "vCPU_hours": 40, "longest_run": "Our DFT code, HSEsol relaxation (20 atoms, 54 k-points, spin-polarised, 6 steps): 43 min on 16 vCPUs (AMD EPYC)", "notes_on_the_results": {"notes": ["Its ground state is ferrimagnetic by opposed spins, unequal in size or number, on sites that are all alike in the starting structure."]}}, {"method": "PBE0", "program": "our DFT code", "notes": ["Elemental U has several states of the f electrons in PBE0, and we haven't checked that the lowest is found. So a formation energy is less sure than usual."], "values": {"formation energy": -0.681}, "volume_above_measured_percent": 1.2, "magnetic_order": "ferromagnetic, undecided", "vCPU_hours": 34, "longest_run": "Our DFT code, PBE0 relaxation (20 atoms, 54 k-points, spin-polarised, 6 steps): 24 min on 16 vCPUs (AMD EPYC)"}, {"method": "r²SCAN0", "program": "our DFT code", "notes": ["Elemental U has several states of the f electrons in r²SCAN0, and we haven't checked that the lowest is found. So a formation energy is less sure than usual."], "values": {"formation energy": -0.784}, "volume_above_measured_percent": 3.1, "magnetic_order": "antiferromagnetic", "vCPU_hours": 35, "longest_run": "Our DFT code, r²SCAN0 relaxation (20 atoms, 54 k-points, spin-polarised, 8 steps): 46 min on 16 vCPUs (AMD EPYC)"}, {"method": "HSE06, corrected for spin–orbit coupling", "program": "our DFT code", "structure_from": "HSE06", "spin_orbit_shift_from": {"formation energy": "r²SCAN+SOC in our DFT code"}, "notes": ["Elemental U has several states of the f electrons in HSE06, and we haven't checked that the lowest is found. So a formation energy is less sure than usual."], "values": {"formation energy": -0.675}, "vCPU_hours": 0.64, "longest_run": "Our DFT code, r²SCAN+SOC single point with density of states (20 atoms, 108 k-points, 864-point k-mesh for the density of states): 2.4 min on 16 vCPUs (AMD EPYC)"}]}, "without_a_value": [{"methods": ["r²SCANh in our DFT code"], "why": "It gave no result. The electrons did not reach self-consistency."}, {"methods": ["r²SCAN in ABINIT"], "why": "Our set-up doesn't run it."}, {"methods": ["OFR2 in VASP"], "why": "Our set-up doesn't run it."}, {"methods": ["AFQMC on cohesion, on r²SCAN in our DFT code"], "why": "Our set-up doesn't run it: This set-up of AFQMC has no energy for a free atom of U."}, {"methods": ["diffusion Monte Carlo on cohesion, on r²SCAN in our DFT code"], "why": "Our set-up doesn't run it: This tool has no energy for a free atom of U."}, {"methods": ["the RPA on formation and cohesion, on r²SCAN in our DFT code"], "why": "It gave no result. r²SCAN's electrons, on which the RPA rests, did not reach self-consistency."}]}